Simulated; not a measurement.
{"formula": "SrRhSi2", "space_group": "P2_1/m", "property": "plasma frequency and Fermi velocity", "method": {"name": "r²SCAN", "program": "The DFT code and BoltzTraP2 26.3.1", "known_error": "In our tests on 28 metals, its plasma frequencies missed the measured ones by 13% in the median and were mostly too high, most of all in the magnets Fe and FeSn, at 1.7 and 2.6 times the measured."}, "notes": ["BoltzTraP2 interpolated the bands from 383 irreducible k-points. The sums over the Fermi surface are at 300 K, without spin–orbit coupling. The plasma frequency is Drude's, unscreened. All electrons are taken to have one mean free path λ, which isn't calculated. Correlations that make electrons heavier are left out."], "values": {"plasma_frequency_eV": 3.14, "rms_fermi_velocity_1e5_m_per_s": 4.58, "resistivity_times_mean_free_path_1e-16_ohm_m2": 25.5, "lowest_plasma_frequency_eV": 1.93, "highest_plasma_frequency_eV": 3.96, "resistivity_times_mean_free_path_along_best_axis_1e-16_ohm_m2": 16.9, "resistivity_times_mean_free_path_along_worst_axis_1e-16_ohm_m2": 49.7}, "structure": {"cell": {"a": 4.625, "b": 4.05, "c": 8.422, "beta": 101.87}, "sites": [["Sr", "2e", 0.0812, 0.25, 0.1971], ["Rh", "2e", 0.3773, 0.25, 0.6095], ["Si", "2e", 0.4719, 0.25, 0.912], ["Si", "2e", 0.8317, 0.25, 0.5124]], "relaxed_in": "r²SCAN", "starting_structure": "a calculated one from the Alexandria database"}, "ground_state": {"method": "r²SCAN", "program": "dft", "energy_above_hull_meV_per_atom": 18, "magnetic_order": "none"}, "notes_on_the_results": {"notes": ["The plasma frequency is 3.96 eV along b, 3.17 at 4° from a and 1.93 at 4° from the normal to the ab plane, with a root mean square of 3.14. On their own k-mesh, these sums have 0.35 states per eV and atom at the Fermi level.", "The resistivity times λ is 16.9 × 10⁻¹⁶ Ω m² along b, 26.0 at 3° from the normal to the bc plane and 49.7 at 3° from c, with a harmonic mean of 25.5."]}, "run_times": {"this_property": ["r²SCAN single point with band energies, 3 runs (8 atoms, 280 k-points): from 9 s (bands at 383 k-points) to 12 s (bands at 320 k-points) on 16 vCPUs (AMD EPYC), summing to 33 s.", "BoltzTraP2, band interpolation and Boltzmann transport, 2 runs (8 atoms, 5 bands): 3 s (148 irreducible k-points) and 3 s (383 irreducible k-points) on 4 vCPUs (Intel Xeon).", "Together these used 9.2 vCPU-minutes."]}}